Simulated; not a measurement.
{"material": "Ti(0001) on LaOBr(001) (matlockite structure)", "family": "metal films on oxides and halides", "design": {"metal": "Ti(0001)", "substrate": "LaOBr(001)"}, "interface": "Ti(0001) on LaOBr(001) (matlockite structure)", "metal_structure": "hcp", "model": "A clean film on a clean face, at 0 K. It is strained to a common cell with at least six of its atoms to a layer, and never to a smaller one or a multiple of that, even where the two lattices match, so it usually meets the face at many different sites. The work of adhesion is the work to part them, or twice the metal's surface energy if that is less. The contact angle follows from it by the Young–Dupré equation.", "method": "r²SCAN+rVV10 with PAW at 450 eV, in the DFT code. The learned potential PET-MAD searched for the face's reconstruction and the film's placing, and DFT relaxed the lowest that it found, with the ceramic's lower half held and the film's outer layers rigid. There is no dipole correction. Each material's crystal and surface energy, and an insulator's band edges, were calculated once beforehand, and aren't among this design's timed runs.", "check_against_measurements": {"summary": "The work of adhesion was compared with published wetting, mostly read at second hand (Harding 1970, Ogino 1973, Li 1992, Gladkikh 2015, and others). Nearly all is of liquid drops, whose works were divided by 0.78, the median ratio of the liquids' measured tensions to the calculated surface energies. On 46 pairs, changes were 0.73 J/m² off, against 0.84 for predicting none, but changes of substrate alone were no better than predicting none, and Fe, Co and Ni on silica came out about 1 J/m² too low. So the least change is supported only for a change of metal. A single contact angle, fitted to all pairs, does better, at 0.60. Pairs that reacted in the laboratory were left out, though some are allowed here, such as Ti on MgO. The angle was not scored, and the height and the barrier are unchecked. Three pairs that were found later, on Y₂O₃ and BaTiO₃, were missed by 0.4 to 0.6 J/m², and leave those figures nearly as they are. Only 16 of the listed crystals were compared, so the rest are unchecked, as are films of Sb, Bi and compounds.", "properties": {"work of adhesion": {"bar": "missed, with an error in a change of 0.73 J/m² where at most 0.45 was allowed, and 73% of signs right where 80% were needed", "least_change_taken_as_resolved": "0.8 J/m²"}}, "failed": {"a work of adhesion's change between two substrates": "an error in a change of 0.68 J/m², against a bar of 0.45 and 0.60 for predicting no change"}}, "work_of_adhesion_J_per_m2": 0.81, "work_to_part_J_per_m2": 0.81, "work_to_part_before_sides_relax_J_per_m2": 0.97, "work_to_part_by_PET_MAD_J_per_m2": 0.62, "given_back_as_sides_relax_J_per_m2": {"film": 0.06, "ceramic": 0.09}, "contact_angle_degrees": 132, "metal_surface_energy_J_per_m2": 2.4, "ceramic_surface_energy_mean_of_both_faces_J_per_m2": 0.23, "first_layer_above_highest_ceramic_atom_angstrom": 2.19, "first_layer_to_nearest_ceramic_atom": {"Ti–Br": {"least_angstrom": 2.49, "mean_angstrom": 2.86, "film_atoms": 12, "film_atoms_near_the_least": 9, "near_means_within_angstrom": 0.35}, "Ti–La": {"least_angstrom": 4.05, "mean_angstrom": 4.17, "film_atoms": 12, "film_atoms_near_the_least": 11, "near_means_within_angstrom": 0.35}, "Ti–O": {"least_angstrom": 4.84, "mean_angstrom": 5.18, "film_atoms": 12, "film_atoms_near_the_least": 6, "near_means_within_angstrom": 0.35}}, "in_the_top_angstrom_of_a_cell_of_the_bare_face": "1 Br", "area_angstrom2": 85.8, "film_principal_strains": [0.0006, -0.0372], "angle_as_laid_between_film_shortest_in_plane_bond_and_face_shortest_repeat_degrees": 14.0, "k_mesh": [5, 2, 1], "electron_barrier_with_HSE06_edges_eV": 1.19, "ceramic_HSE06_gap_on_its_mesh_eV": 5.18, "barrier_range_over_the_middle_atoms_eV": 0.21, "barrier_definition": "The bulk's HSE06 conduction edge, lined up on the electrostatic potential at the slab's middle atoms, less the slab's r²SCAN+rVV10 Fermi level. The range is the span of those atoms' line-ups. That span is between single sites of a thin, relaxed slab, and isn't the mean's error. In 173 test designs the innermost atoms alone moved the mean by at most about 0.25 eV.", "bulk_HSE06_and_r2SCAN_edges_seconds_on_16_CPUs": 27, "crystals": ["LaOBr is indexed in P4/nmm, with a = 4.143 Å, c = 7.410 Å, as DFT relaxed it. It started from the Crystallography Open Database's entry 1530049, which PET-MAD relaxed first."], "structure_relaxed_by_PET_MAD": {"cell_angstrom": [[4.143, 4.143, 0.0], [-12.43, 8.287, 0.0], [0.0, 0.0, 33.317]], "elements": ["Br", "Br", "Br", "Br", "Br", "La", "La", "La", "La", "La", "O", "O", "O", "O", "O", "O", "O", "O", "O", "O", "La", "La", "La", "La", "La", "Br", "Br", "Br", "Br", "Br", "Br", "Br", "Br", "Br", "Br", "La", "La", "La", "La", "La", "O", "O", "O", "O", "O", "O", "O", "O", "O", "O", "La", "La", "La", "La", "La", "Br", "Br", "Br", "Br", "Br", "Ti", "Ti", "Ti", "Ti", "Ti", "Ti", "Ti", "Ti", "Ti", "Ti", "Ti", "Ti", "Ti", "Ti", "Ti", "Ti", "Ti", "Ti", "Ti", "Ti", "Ti", "Ti", "Ti", "Ti", "Ti", "Ti", "Ti", "Ti", "Ti", "Ti", "Ti", "Ti", "Ti", "Ti", "Ti", "Ti", "Ti", "Ti", "Ti", "Ti", "Ti", "Ti", "Ti", "Ti", "Ti", "Ti", "Ti", "Ti"], "positions_angstrom": [[-6.217, 8.285, 5.5], [-2.073, 4.141, 5.5], [-2.073, 8.285, 5.5], [-10.36, 8.285, 5.5], [2.07, 4.141, 5.5], [-8.289, 10.357, 7.087], [-4.145, 6.213, 7.087], [-8.289, 6.213, 7.087], [-0.002, 2.07, 7.087], [-0.002, 6.213, 7.087], [-8.289, 8.285, 8.278], [-4.146, 4.142, 8.278], [-4.146, 8.285, 8.278], [4.141, 4.142, 8.278], [-0.002, 4.142, 8.278], [-6.217, 10.357, 8.278], [-2.074, 6.214, 8.278], [-6.217, 6.214, 8.278], [2.07, 2.07, 8.278], [-2.074, 2.07, 8.278], [-6.217, 8.285, 9.472], [-2.074, 4.142, 9.472], [-2.074, 8.285, 9.472], [-10.36, 8.285, 9.472], [2.07, 4.142, 9.472], [-8.287, 10.359, 10.97], [-4.143, 6.215, 10.97], [-8.287, 6.215, 10.97], [0.0, 2.072, 10.97], [0.0, 6.215, 10.97], [-6.222, 8.296, 13.096], [-2.078, 4.153, 13.067], [-6.225, 4.157, 13.083], [-10.352, 8.286, 13.097], [2.081, 4.138, 13.077], [-8.283, 10.364, 14.511], [-4.152, 6.231, 14.485], [-8.291, 6.225, 14.555], [0.008, 2.071, 14.473], [-0.008, 6.23, 14.458], [-8.288, 8.331, 15.787], [-4.142, 4.144, 15.767], [-4.141, 8.26, 15.767], [4.144, 4.167, 15.791], [-0.002, 4.154, 15.714], [-6.249, 10.369, 15.785], [-2.06, 6.223, 15.766], [-6.18, 6.221, 15.768], [2.061, 2.082, 15.791], [-2.072, 2.083, 15.713], [-6.214, 8.292, 16.945], [-2.064, 4.145, 16.861], [-2.053, 8.277, 16.916], [-10.373, 8.312, 16.944], [2.049, 4.176, 16.869], [-8.448, 10.558, 18.687], [-3.992, 6.085, 18.686], [-8.267, 6.198, 18.105], [-0.16, 2.239, 18.562], [0.108, 6.116, 18.512], [-14.513, 20.763, 21.085], [-11.788, 20.152, 20.796], [-16.617, 18.726, 20.597], [-13.908, 18.024, 20.793], [-11.038, 17.268, 20.897], [-8.317, 16.613, 20.545], [-5.599, 15.985, 20.859], [-9.071, 19.452, 20.845], [-10.376, 14.546, 20.544], [-7.553, 13.812, 20.908], [-17.318, 21.377, 20.789], [-15.121, 23.572, 20.799], [-16.086, 20.21, 23.116], [-13.252, 19.5, 23.136], [-13.954, 22.343, 23.118], [-15.374, 17.478, 23.065], [-12.619, 16.783, 23.099], [-9.804, 16.053, 23.01], [-7.088, 15.434, 23.092], [-10.534, 18.868, 23.098], [-7.754, 18.147, 22.916], [-9.17, 13.351, 23.084], [-18.812, 20.929, 23.137], [-16.729, 22.987, 22.992], [-14.496, 20.762, 25.504], [-11.733, 20.071, 25.504], [-16.567, 18.69, 25.504], [-13.805, 17.999, 25.504], [-11.043, 17.309, 25.504], [-8.28, 16.618, 25.504], [-5.518, 15.928, 25.504], [-8.971, 19.38, 25.504], [-10.352, 14.546, 25.504], [-7.59, 13.856, 25.504], [-17.258, 21.452, 25.504], [-15.186, 23.524, 25.504], [-16.107, 20.301, 27.817], [-13.345, 19.611, 27.817], [-14.035, 22.373, 27.817], [-15.416, 17.539, 27.817], [-12.654, 16.848, 27.817], [-9.892, 16.158, 27.817], [-7.129, 15.467, 27.817], [-10.582, 18.92, 27.817], [-7.82, 18.23, 27.817], [-9.201, 13.396, 27.817], [-18.869, 20.992, 27.817], [-16.797, 23.064, 27.817]]}, "structure_relaxed_by_DFT": {"cell_angstrom": [[4.143, 4.143, 0.0], [-12.43, 8.287, 0.0], [0.0, 0.0, 33.317]], "elements": ["Br", "Br", "Br", "Br", "Br", "La", "La", "La", "La", "La", "O", "O", "O", "O", "O", "O", "O", "O", "O", "O", "La", "La", "La", "La", "La", "Br", "Br", "Br", "Br", "Br", "Br", "Br", "Br", "Br", "Br", "La", "La", "La", "La", "La", "O", "O", "O", "O", "O", "O", "O", "O", "O", "O", "La", "La", "La", "La", "La", "Br", "Br", "Br", "Br", "Br", "Ti", "Ti", "Ti", "Ti", "Ti", "Ti", "Ti", "Ti", "Ti", "Ti", "Ti", "Ti", "Ti", "Ti", "Ti", "Ti", "Ti", "Ti", "Ti", "Ti", "Ti", "Ti", "Ti", "Ti", "Ti", "Ti", "Ti", "Ti", "Ti", "Ti", "Ti", "Ti", "Ti", "Ti", "Ti", "Ti", "Ti", "Ti", "Ti", "Ti", "Ti", "Ti", "Ti", "Ti", "Ti", "Ti", "Ti", "Ti"], "positions_angstrom": [[-6.217, 8.285, 5.5], [-2.073, 4.141, 5.5], [-2.073, 8.285, 5.5], [-10.36, 8.285, 5.5], [2.07, 4.141, 5.5], [-8.289, 10.357, 7.087], [-4.145, 6.213, 7.087], [-8.289, 6.213, 7.087], [-0.002, 2.07, 7.087], [-0.002, 6.213, 7.087], [-8.289, 8.285, 8.278], [-4.146, 4.142, 8.278], [-4.146, 8.285, 8.278], [4.141, 4.142, 8.278], [-0.002, 4.142, 8.278], [-6.217, 10.357, 8.278], [-2.074, 6.214, 8.278], [-6.217, 6.214, 8.278], [2.07, 2.07, 8.278], [-2.074, 2.07, 8.278], [-6.217, 8.285, 9.472], [-2.074, 4.142, 9.472], [-2.074, 8.285, 9.472], [-10.36, 8.285, 9.472], [2.07, 4.142, 9.472], [-8.287, 10.359, 10.97], [-4.143, 6.215, 10.97], [-8.287, 6.215, 10.97], [0.0, 2.072, 10.97], [0.0, 6.215, 10.97], [-6.218, 8.298, 13.061], [-2.067, 4.147, 13.052], [-6.213, 4.15, 13.056], [-10.357, 8.294, 13.073], [2.08, 4.143, 13.063], [-8.286, 10.371, 14.567], [-4.141, 6.226, 14.533], [-8.285, 6.225, 14.58], [0.007, 2.078, 14.556], [0.006, 6.222, 14.537], [-8.282, 8.324, 15.764], [-4.137, 4.146, 15.769], [-4.139, 8.264, 15.744], [4.146, 4.165, 15.801], [0.002, 4.154, 15.74], [-6.238, 10.367, 15.764], [-2.061, 6.222, 15.768], [-6.179, 6.223, 15.745], [2.065, 2.084, 15.803], [-2.069, 2.083, 15.74], [-6.207, 8.291, 16.972], [-2.069, 4.155, 16.94], [-2.052, 8.282, 16.952], [-10.358, 8.303, 16.985], [2.064, 4.166, 16.958], [-8.362, 10.463, 18.57], [-4.061, 6.162, 18.585], [-8.255, 6.194, 18.077], [-0.151, 2.241, 18.498], [0.115, 6.112, 18.458], [-14.523, 20.777, 21.082], [-11.742, 20.173, 20.772], [-16.583, 18.694, 20.568], [-13.92, 17.992, 20.773], [-11.096, 17.338, 20.928], [-8.272, 16.593, 20.583], [-5.517, 15.906, 20.881], [-9.031, 19.432, 20.792], [-10.351, 14.518, 20.579], [-7.522, 13.772, 20.81], [-17.273, 21.343, 20.761], [-15.092, 23.527, 20.763], [-16.099, 20.147, 23.081], [-13.186, 19.438, 23.042], [-13.895, 22.351, 23.081], [-15.367, 17.475, 23.057], [-12.627, 16.74, 23.063], [-9.8, 16.046, 22.944], [-7.094, 15.381, 23.019], [-10.487, 18.878, 23.058], [-7.711, 18.104, 22.889], [-9.128, 13.345, 23.017], [-18.824, 20.935, 23.088], [-16.646, 22.898, 22.964], [-14.519, 20.774, 25.455], [-11.756, 20.083, 25.455], [-16.59, 18.702, 25.455], [-13.828, 18.011, 25.455], [-11.066, 17.321, 25.455], [-8.304, 16.63, 25.455], [-5.541, 15.94, 25.455], [-8.994, 19.392, 25.455], [-10.375, 14.558, 25.455], [-7.613, 13.868, 25.455], [-17.281, 21.464, 25.455], [-15.209, 23.536, 25.455], [-16.13, 20.313, 27.768], [-13.368, 19.623, 27.768], [-14.058, 22.385, 27.768], [-15.44, 17.551, 27.768], [-12.677, 16.86, 27.768], [-9.915, 16.17, 27.768], [-7.153, 15.479, 27.768], [-10.606, 18.932, 27.768], [-7.843, 18.242, 27.768], [-9.224, 13.408, 27.768], [-18.892, 21.004, 27.768], [-16.821, 23.076, 27.768]]}, "notes_on_the_results": {"warnings": ["The ceramic itself would cleave for less than the work of adhesion, at 0.47 J/m²."]}, "run_times": ["search of a film's placings with PET-MAD (108 atoms): 91 s on 16 vCPUs (AMD EPYC).", "r²SCAN+rVV10 relaxation of a slab, 5 runs (48 to 108 atoms): 40 to 670 s each on 16 vCPUs (AMD EPYC, Intel Xeon).", "r²SCAN+rVV10 levels of a slab (108 atoms): 125 s on 16 vCPUs (AMD EPYC)."]}